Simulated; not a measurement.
{"fragment": "H", "formula": "H", "covered_by": "Cl*, 10 in the cell, or 8.5 a nm²", "face": "CoSi(100)", "about": "Part of a network of reactions for the thermal atomic layer deposition of CoSi on itself. The slab was cut from the crystal at rev-vdW-DF2's lattice (a = 4.419 Å), and is 7.5 Å thick, with its lowest 50% of atoms held and Co and Si outermost. In rev-vdW-DF2 it had the lowest surface energy, by only 1 to 3%, of 29 endings of 6 low-index faces that aren't polar, each in its smallest cell, at chemical potentials midway between those of the film's equilibria with its two neighbouring solids. In rev-vdW-DF2's tests of this slab with Cl, CO and an adatom, a finer k-mesh than the energies' moved an energy of adsorption by up to 0.008 eV (0.5%), a wider cell (where the site was the same) by 0.005 eV (0.3%), and more held layers by 0.01 eV (0.7%), where the percentages are of those energies' mean size. The clean slab has no moment in rev-vdW-DF2, but r²SCAN+rVV10 has a magnetic state that is 20 meV an atom lower, which isn't used.", "method": "Plane-wave PAW DFT in our DFT code. rev-vdW-DF2 made the structures and vibrations, from starts that learned potentials proposed, and r²SCAN+rVV10, optB88-vdW and RPBE are single points on those structures. optB88-vdW is close kin to rev-vdW-DF2, so their agreement shows little. RPBE has no dispersion, so it binds large fragments too weakly, to the slab and to each other. A star marks what is adsorbed. Energies are electronic, with no zero-point energy unless they say so. PET-MAD ran with D3 dispersion. The slab is Co48Si48, with its lowest 48 atoms held, in a cell of 1.17 nm² by 22.5 Å, with a dipole correction. Its k-mesh is 2×2 shifted for structures and 3×3 for energies, which are extrapolated from a Gaussian smearing of 0.2 eV. Each energy had a search for lower electronic states. rev-vdW-DF2's also tested for a magnet, and the other methods have spin only where it found one. In a bond or a structure the slab's atoms are marked (s) and the layer's (l), and z is from the slab's highest atom under the layer alone. Atoms count as bonded within 1.22 times the sum of their covalent radii plus 0.1 Å, and hollows of different stacking aren't told apart. Wavenumbers are with the slab held still, so by the reduced mass the stretch of a bond to one of its atoms is too low, by up to about half where that atom is much the lighter. The layer is held still too, so the stretch of a heavy atom's bond to one of its light atoms can be several times too low. The layer's copies are spectators, and whatever the equation names is added to them. Every structure has that same count, which stay whole on the slab but are arranged anew, and its energy is taken against the layer alone, as its own search arranged it, which needn't be the lowest way. What is added can squeeze the spectators into the rest of a small cell, which can cost more than on a wide face at this coverage. Only a metal atom that is added, bare or in a complex, may bond to spectators, and not if one of its ligands is their like. Any other bond to one counts as another species, and so as another step. Whether such a layer would form, or last at a process's temperature, isn't tested here.", "the_layer_alone_in_rev-vdW-DF2": {"copies_by_their_bonds": {"Cl to 1 Co and 1 Si": 8, "Cl to 1 Si": 2}, "it_rebuilds_the_face": "It moves atoms of the slab by up to about 1.1 Å."}, "known_errors": ["Against 9 binding energies of H, O and small molecules on Ru, Rh and Ir, derived from measurements, the mean absolute error was 0.33 eV (29% of the mean size) in rev-vdW-DF2, 0.49 (43%) in r²SCAN+rVV10, 0.33 (29%) in optB88-vdW and 0.29 (25%) in RPBE. In rev-vdW-DF2, all of them were too strong. RPBE's error is mostly that of NH₃ and two alkanes, which it binds too weakly or not at all. In rev-vdW-DF2, 7 differences between them of over 0.2 eV (0.61 on average) were 25% off, and 100% had the right sign. So rev-vdW-DF2 missed our pass mark (0.2 eV and 25%, with differences under 50% off and 85% right in sign). Trends between faces are barely tested. No measured case had a halogen, a precursor or a large ligand, or was on Mo or a compound.", "That check is of clean faces. Among spectators only two values were checked, water's binding among O on Ru and CO's barrier to burning among O on Rh (with 0.44 of a layer, against the measured 0.5), and the mean absolute error was 0.18 eV (20% of the mean size) in rev-vdW-DF2, 0.33 (37%) in r²SCAN+rVV10, 0.18 (21%) in optB88-vdW and 0.27 (30%) in RPBE. These are too few for a pass.", "A lower arrangement may exist. A fragment that is no step's reactant has seldom had such a start.", "Of 161 random states and tops on covered faces, a search twice as long from another seed found one lower by over 0.1 eV for 29 (18%), by 1.12 eV at most, and only a higher one for 25. It found one for 1 of the 2 that had none.", "In 14 random cases with no spin in the narrower cells, VASP's r²SCAN+rVV10 gave the saddles' heights over their two ends within 0.008 eV of this program's on average (1.0% of their mean size), and 0.04 eV at worst."], "search": "The learned potential PET-MAD relaxed 56 starts, and then 32 changes to the lowest. Some were set aside, as a spectator rose out of contact with the slab (1 start). Another learned potential relaxed the lowest again. DFT relaxed 6 of the proposed structures.", "reaction": "0.5 H2(g) → H*", "its_energy_eV": {"covered": {"rev-vdW-DF2": -0.09, "r²SCAN+rVV10": -0.22, "optB88-vdW": 0.04, "RPBE": 0.04, "range": "0.26 eV, of values near zero (0.26 eV without RPBE)", "signs": "differ"}, "clean": {"rev-vdW-DF2": -0.22, "r²SCAN+rVV10": -0.29, "optB88-vdW": -0.19, "RPBE": -0.12}}, "rise_from_the_clean_face_eV": {"rev-vdW-DF2": 0.13, "r²SCAN+rVV10": 0.06, "optB88-vdW": 0.23, "RPBE": 0.16, "range": "0.17 eV, 117% of their mean size (0.17 eV without RPBE)", "signs": "agree"}, "in_rev-vdW-DF2": {"bonded": "H to 2 Co", "bonded_on_the_clean_face": "H to 1 Co and 1 Si", "bonds_to_the_slab_Å": {"H1–Co(s)": [1.63, 1.65]}, "bader_charge_e": -0.23, "work_function_eV": {"the_layer_alone": 5.66, "with_it": 5.92}, "wavenumbers_cm-1": "530 1135 1349", "to_the_nearest_spectators_Å": ["H1–Cl(l) 2.66", "H1–Cl(l) 2.75", "H1–Cl(l) 2.93"], "structure_Å": "H1 0.00 0.00 -0.33; Co(s) 0.88 -0.17 -1.69; Co(s) -1.51 0.45 -0.82; Cl(l) 1.86 0.68 1.44; Cl(l) -1.75 1.23 1.40; Cl(l) -1.09 -2.11 1.39"}, "notes_on_the_results": {"doubts": ["H*, with the layer, moves an atom of the slab by about 1.17 Å, so it doesn't simply lie on the face as that was cut."]}, "run_times": ["a search for a fragment's layers with the learned potential PET-MAD (114 atoms): 3,923 s on 16 vCPUs (AMD EPYC).", "anneals by molecular dynamics, and relaxations with a learned potential, and not DFT (106 atoms): 85 s on one shared H100.", "relaxations with a learned potential, and not DFT, 2 runs (106 to 107 atoms): 1 to 2 s each on one shared H100.", "rev-vdW-DF2 relaxation of a slab in our DFT code, 11 runs (106 to 107 atoms): 100 to 158 s each on 16 vCPUs (AMD EPYC).", "rev-vdW-DF2 single point on a slab in our DFT code, with a search for lower electronic states, 4 runs (106 to 107 atoms): 41 to 677 s each on 16 vCPUs (AMD EPYC).", "a search for a fragment's poses with the learned potential PET-MAD (97 atoms): 80 s on 16 vCPUs (AMD EPYC).", "a search for a fragment's poses among spectators with the learned potential PET-MAD (107 atoms): 416 s on 16 vCPUs (AMD EPYC).", "r²SCAN+rVV10 single point on a slab in our DFT code, with a search for lower electronic states, 2 runs (106 to 107 atoms): 230 to 253 s each on 16 vCPUs (AMD EPYC).", "optB88-vdW single point on a slab in our DFT code, with a search for lower electronic states, 2 runs (106 to 107 atoms): 70 to 95 s each on 16 vCPUs (AMD EPYC).", "RPBE single point on a slab in our DFT code, with a search for lower electronic states, 2 runs (106 to 107 atoms): 55 to 69 s each on 16 vCPUs (AMD EPYC).", "rev-vdW-DF2 force constants of an adsorbate by finite differences in our DFT code (107 atoms): 103 s on 16 vCPUs (AMD EPYC)."]}